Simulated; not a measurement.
{"formula": "La4ScS7", "space_group": "Cm", "property": "electric field gradients and quadrupole couplings", "method": {"name": "r²SCAN+rVV10", "program": "dft", "known_error": "In our tests on 74 crystals, 83 quadrupole couplings of various elements lay typically 10% from the measured ones, and within 25% four times in five, though small ones can be far off."}, "notes": ["The gradients are for atoms at rest. Vzz is the tensor's principal value of largest size. A coupling is the size of eQVzz/h, for the isotope's tabulated quadrupole moment Q (Stone, IAEA, INDC(NDS)-0833, 2021). A site's number counts its element's sites in the structure's order."], "caution": "Some of these results are doubtful; see the notes after them.", "structure": {"cell": {"a": 13.31, "b": 3.972, "c": 11.717, "beta": 105.71}, "sites": [["La", "2a", 0, 0, 0], ["La", "2a", 0.1065, 0, 0.444], ["La", "2a", 0.3068, 0, 0.2123], ["La", "2a", 0.6988, 0, 0.8106], ["Sc", "2a", 0.8823, 0, 0.5815], ["S", "2a", 0.0343, 0, 0.7712], ["S", "2a", 0.2776, 0, 0.6562], ["S", "2a", 0.338, 0, 0.9584], ["S", "2a", 0.4745, 0, 0.5032], ["S", "2a", 0.6616, 0, 0.0609], ["S", "2a", 0.7405, 0, 0.3755], ["S", "2a", 0.9621, 0, 0.2234]], "relaxed_in": "r²SCAN+rVV10", "starting_structure": "a guess, made by putting other elements into a known structure and scaling its cell"}, "values": {"sites": {"La1": {"Vzz_1e21_V_per_m2": -5.58, "asymmetry": 0.27, "isotope": "139La", "quadrupole_coupling_size_MHz": 27.8, "highest_NQR_line_MHz": 5.91}, "La2": {"Vzz_1e21_V_per_m2": -7.66, "asymmetry": 0.11, "isotope": "139La", "quadrupole_coupling_size_MHz": 38.1, "highest_NQR_line_MHz": 8.16}, "La3": {"Vzz_1e21_V_per_m2": -7.71, "asymmetry": 0.62, "isotope": "139La", "quadrupole_coupling_size_MHz": 38.4, "highest_NQR_line_MHz": 7.89}, "La4": {"Vzz_1e21_V_per_m2": -8.55, "asymmetry": 0.95, "isotope": "139La", "quadrupole_coupling_size_MHz": 42.6, "highest_NQR_line_MHz": 8.24}, "Sc": {"Vzz_1e21_V_per_m2": -0.81, "asymmetry": 0.58, "Vzz_axis": "towards a neighbouring S", "isotope": "45Sc", "quadrupole_coupling_size_MHz": 4.32, "highest_NQR_line_MHz": 0.892}, "S1": {"Vzz_1e21_V_per_m2": 1.87, "asymmetry": 0.25, "isotope": "33S", "quadrupole_coupling_size_MHz": 3.14, "highest_NQR_line_MHz": 1.58}, "S2": {"Vzz_1e21_V_per_m2": -3.93, "asymmetry": 0.57, "isotope": "33S", "quadrupole_coupling_size_MHz": 6.59, "highest_NQR_line_MHz": 3.47}, "S3": {"Vzz_1e21_V_per_m2": -0.82, "asymmetry": 0.52, "isotope": "33S", "quadrupole_coupling_size_MHz": 1.37, "highest_NQR_line_MHz": 0.717}, "S4": {"Vzz_1e21_V_per_m2": -0.95, "asymmetry": 0.01, "isotope": "33S", "quadrupole_coupling_size_MHz": 1.59, "highest_NQR_line_MHz": 0.793}, "S5": {"Vzz_1e21_V_per_m2": 1.04, "asymmetry": 0.52, "isotope": "33S", "quadrupole_coupling_size_MHz": 1.74, "highest_NQR_line_MHz": 0.91}, "S6": {"Vzz_1e21_V_per_m2": 1.12, "asymmetry": 0.69, "isotope": "33S", "quadrupole_coupling_size_MHz": 1.89, "highest_NQR_line_MHz": 1.02}, "S7": {"Vzz_1e21_V_per_m2": -2.05, "asymmetry": 0.48, "isotope": "33S", "quadrupole_coupling_size_MHz": 3.44, "highest_NQR_line_MHz": 1.79}}}, "ground_state": {"method": "r²SCAN+rVV10", "program": "dft", "energy_above_hull_meV_per_atom": 46, "magnetic_order": "none"}, "notes_on_the_results": {"notes": ["At La1, La2, La3, La4, S1, S2, S3, S4, S5, S6 and S7, a coarser mesh of k-points may change the gradient by up to a quarter, or by 0.04 × 10²¹ V/m² where it is small.", "Where the asymmetry is near 1, Vzz's sign and axis say little.", "The remaining notes are on the crystal's structure and ground state.", "The ground state's Fermi level lies about 0.9 eV above a gap of about 1.2 eV, with 1 electron between them for every 12 atoms."]}, "run_times": {"this_property": ["r²SCAN+rVV10 single point with electric field gradients, 2 runs (12 atoms): 13 s (400 k-points) and 22 s (750 k-points) on 16 vCPUs (AMD EPYC)."]}}